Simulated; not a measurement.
{"formula": "C14H13N5OZn", "space_group": "P-1", "property": "vacancy", "of": {"defect": "O vacancy", "charge": 0}, "method": {"name": "r²SCAN+rVV10 supercell, relaxed in a fixed cell", "program": "dft", "known_error": "In 25 pure metals the vacancy's energy was 0.3 eV from the measured one on average and up to 1.1 eV off, and O's in twelve oxides 0.8 eV and up to 1.9; no alloy or metallic compound was checked, and of magnetic compounds only two oxides, whose O vacancies were 0.3 and 0.9 eV too high."}, "notes": ["It is in a supercell of 136 atoms that repeats every 11.1 Å.", "In the compound the chemical potential of O is at most its element's, and wherever it is lower, the vacancy costs less by as much.", "Only the neutral defect was calculated, though in a crystal with a gap a charged one may cost less.", "The remaining notes are on the crystal's structure and ground state.", "r²SCAN makes azides too stable beside N₂. So an azide can seem stable though the real one would release energy by giving off N₂.", "The gap in r²SCAN+rVV10 is typically 20 to 30% too narrow, by our tests."], "structure": {"cell": {"a": 6.044, "b": 10.413, "c": 11.253, "alpha": 67.3, "beta": 87.41, "gamma": 79.67}, "sites": [["Zn", "2i", 0.2431, 0.0493, 0.0248], ["C", "2i", 0.0164, 0.9541, 0.7317], ["C", "2i", 0.0538, 0.3045, 0.2496], ["C", "2i", 0.0652, 0.773, 0.6476], ["C", "2i", 0.1022, 0.9043, 0.6385], ["C", "2i", 0.1331, 0.2477, 0.1589], ["C", "2i", 0.2738, 0.3252, 0.049], ["C", "2i", 0.3038, 0.3358, 0.8368], ["C", "2i", 0.307, 0.3853, 0.6077], ["C", "2i", 0.3401, 0.2843, 0.7344], ["C", "2i", 0.3462, 0.3489, 0.502], ["C", "2i", 0.4171, 0.1389, 0.7567], ["C", "2i", 0.4281, 0.2072, 0.5234], ["C", "2i", 0.4662, 0.1054, 0.6471], ["C", "2i", 0.4946, 0.679, 0.8977], ["O", "2i", 0.4421, 0.0379, 0.8726], ["N", "2i", 0.0946, 0.8701, 0.0876], ["N", "2i", 0.0986, 0.1207, 0.1692], ["N", "2i", 0.1592, 0.7454, 0.1348], ["N", "2i", 0.2109, 0.6239, 0.1796], ["N", "2i", 0.3012, 0.2578, 0.9569], ["H", "2i", 0.0388, 0.056, 0.7293], ["H", "2i", 0.0884, 0.407, 0.2389], ["H", "2i", 0.1278, 0.7325, 0.5746], ["H", "2i", 0.1941, 0.9682, 0.56], ["H", "2i", 0.1894, 0.4361, 0.0034], ["H", "2i", 0.2489, 0.4951, 0.5938], ["H", "2i", 0.2793, 0.4511, 0.8064], ["H", "2i", 0.3171, 0.4289, 0.4053], ["H", "2i", 0.3934, 0.6215, 0.9763], ["H", "2i", 0.4094, 0.7886, 0.8537], ["H", "2i", 0.4611, 0.1766, 0.4415], ["H", "2i", 0.4712, 1.0046, 0.3367], ["H", "2i", 0.4869, 0.3692, 0.1737]], "relaxed_in": "r²SCAN+rVV10", "starting_structure": "a measured one from the Crystallography Open Database"}, "values": {"formation_energy_with_its_atom_put_in_its_element_eV": 3.81, "the_same_with_no_atom_moved_eV": 4.66, "element_as": "O₂ molecules", "change_of_net_moment_muB": 0.0}, "ground_state": {"method": "r²SCAN+rVV10", "program": "dft", "energy_above_hull_meV_per_atom": 234, "magnetic_order": "none"}, "notes_on_the_results": {"notes": ["Relaxing moves the nearest atom, C, by 0.20 Å inwards. The distances that shorten by 0.4 Å or more, to under 3.6 Å, are 1 C–Zn from 3.07 to 2.06 Å, 1 C–Zn from 3.78 to 2.95 Å, 1 C–Zn from 4.00 to 3.14 Å, 1 C–Zn from 4.20 to 3.56 Å, 1 H–Zn from 3.66 to 2.99 Å and 1 C–O from 3.92 to 3.49 Å. One further Zn atom moves by 0.7 Å.", "The crystal's gap in r²SCAN+rVV10 is 2.60 eV, and the vacancy leaves no level deep in it, and no free electrons or holes. Its filled levels lie in the valence band or near it, so any electrons that it frees lie that low, which doesn't rule out a deep donor.", "A learned potential (PET-OMat) gave DFT its first guess, and found no other low minimum by pushing the atoms around this vacancy. From the undistorted crystal, DFT reached the same energy.", "The remaining notes are on the crystal's structure and ground state.", "Its volume ends 5% smaller than in the measured structure from which it began. The calculation leaves out thermal and zero-point expansion."]}, "run_times": {"this_property": ["The learned potential PET-OMat, relaxations of a supercell with a vacancy (135 atoms, 1 defect position): 8.3 min on 16 vCPUs (AMD EPYC).", "r²SCAN+rVV10 relaxation in a fixed cell, 3 runs (8 k-points): from 44 s (135 atoms, 8 steps) to 2.1 min (135 atoms, 14 steps) on 16 vCPUs, summing to 4.1 min.", "r²SCAN+rVV10 single point, 8 runs: from 15 s (68 atoms, 36 k-points) to 69 s (135 atoms, 8 k-points, spin-polarised) on 16 vCPUs, summing to 4.7 min.", "Together these used 4.6 vCPU-hours.", "Its runs, timed or not, include those on the perfect crystal, but not any shared ones behind its element's energy."]}}